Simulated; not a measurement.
{"formula": "NbV3C2P2", "space_group": "P3m1", "property": "Bader charges", "method": {"name": "r²SCAN, with Bader's analysis of the density", "program": "our DFT code", "known_error": "In our tests on over 100 crystals, our DFT code's and VASP's mean charges of an element differed by 0.01 e in the median, and by about 0.3 e at most, in perchlorates, where our DFT code's match a calculation with all the electrons."}, "notes": ["Sites are numbered by element in the order of the structure's list, and are given only where an element's atoms differ by 0.05 e or more.", "A Bader charge is not an oxidation state: in a salt it's usually smaller, and in an alloy it also counts how the atoms share the space.", "Our own script averages the atoms' charges, and gives any maximum of the density on a bond between two like atoms of a non-metal or metalloid to those atoms.", "Electrons between the atoms, as in an electride, count as an atom's unless the density has a maximum there."], "structure": {"cell": {"a": 3.135, "c": 10.988}, "sites": [["Nb", "1a", 0, 0, 0], ["V", "1a", 0, 0, 0.3099], ["V", "1b", "1/3", "2/3", 0.4994], ["V", "1b", "1/3", "2/3", 0.7944], ["C", "1c", "2/3", "1/3", 0.4045], ["C", "1c", "2/3", "1/3", 0.8866], ["P", "1a", 0, 0, 0.6464], ["P", "1b", "1/3", "2/3", 0.1633]], "relaxed_in": "r²SCAN", "starting_structure": "a calculated one from the Open Quantum Materials Database"}, "values": {"mean_charges_e": {"Nb": 1.51, "V": 1.4, "C": -1.74, "P": -1.11}, "charges_of_unlike_sites_e": {"C1": -1.71, "C2": -1.77, "P1": -1.07, "P2": -1.14}, "mean_basin_volumes_Å3": {"Nb": 11.7, "V": 8.4, "C": 11.2, "P": 17.2}}, "ground_state": {"method": "r²SCAN", "program": "our DFT code", "energy_above_hull_meV_per_atom": 37, "magnetic_order": "none"}, "run_times": {"this_property": ["Our DFT code, r²SCAN single point with Bader charges (8 atoms, 1,215 k-points): 26 s on 4 vCPUs (AMD EPYC)."]}}